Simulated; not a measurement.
{"material": "TiN(001) on Pd₂Si(10−11) (Fe₂P structure)", "family": "metal films on silicides and a germanide", "design": {"metal": "TiN(001)", "substrate": "Pd2Si(10-11)"}, "interface": "TiN(001) on Pd₂Si(10−11) (Fe₂P structure)", "metal_structure": "rock salt", "model": "A clean film on a clean face, at 0 K. It is strained to a common cell with at least six of its atoms to a layer, and never to a smaller one or a multiple of that, even where the two lattices match, so it usually meets the face at many different sites. The work of adhesion is the work to part them, or twice the metal's surface energy if that is less. The contact angle follows from it by the Young–Dupré equation.", "method": "r²SCAN+rVV10 with PAW at 450 eV, in the DFT code. The learned potential PET-MAD searched for the face's reconstruction and the film's placing, and DFT relaxed the lowest that it found, with the ceramic's lower half held and the film's outer layers rigid. There is no dipole correction. Each material's crystal and surface energy, and an insulator's band edges, were calculated once beforehand, and aren't among this design's timed runs.", "check_against_measurements": {"summary": "No measurement of wetting was found for these crystals, so the values are unchecked. On insulating oxides and halides, the same method's changes were 0.73 J/m² off, against 0.84 for predicting none.", "properties": {}}, "warnings": ["The film is perfectly ordered, and none of its elements is let gather at a face. Its contact angle is only formal."], "work_of_adhesion_J_per_m2": 1.7, "work_to_part_J_per_m2": 1.7, "work_to_part_before_sides_relax_J_per_m2": 2.14, "work_to_part_by_PET_MAD_J_per_m2": 0.95, "given_back_as_sides_relax_J_per_m2": {"film": 0.32, "ceramic": 0.11}, "contact_angle_degrees": 92, "metal_surface_energy_J_per_m2": 1.78, "ceramic_surface_energy_mean_of_both_faces_J_per_m2": 1.93, "first_layer_above_highest_ceramic_atom_angstrom": 2.03, "first_layer_to_nearest_ceramic_atom": {"N–Pd": {"least_angstrom": 2.11, "mean_angstrom": 2.94, "film_atoms": 10, "film_atoms_near_the_least": 3, "near_means_within_angstrom": 0.35}, "N–Si": {"least_angstrom": 2.99, "mean_angstrom": 3.44, "film_atoms": 10, "film_atoms_near_the_least": 3, "near_means_within_angstrom": 0.35}, "Ti–Pd": {"least_angstrom": 2.65, "mean_angstrom": 2.94, "film_atoms": 10, "film_atoms_near_the_least": 7, "near_means_within_angstrom": 0.35}, "Ti–Si": {"least_angstrom": 2.96, "mean_angstrom": 3.42, "film_atoms": 10, "film_atoms_near_the_least": 4, "near_means_within_angstrom": 0.35}}, "in_the_top_angstrom_of_a_cell_of_the_bare_face": "2 Pd and 2 Si", "area_angstrom2": 85.1, "film_principal_strains": [-0.0138, -0.033], "angle_as_laid_between_film_shortest_in_plane_bond_and_face_shortest_repeat_degrees": 18.8, "k_mesh": [4, 2, 1], "crystals": ["Pd₂Si is indexed in P-62m, with a = 6.460 Å, c = 3.479 Å, as DFT relaxed it. It started from the Crystallography Open Database's entry 9017376, which PET-MAD relaxed first."], "structure_relaxed_by_PET_MAD": {"cell_angstrom": [[2.844, 5.801, 0.0], [-11.831, 5.801, 0.0], [0.0, 0.0, 27.798]], "elements": ["Pd", "Pd", "Pd", "Pd", "Pd", "Pd", "Si", "Si", "Pd", "Pd", "Si", "Si", "Si", "Si", "Pd", "Pd", "Pd", "Pd", "Pd", "Pd", "Pd", "Pd", "Pd", "Pd", "Si", "Si", "Pd", "Pd", "Si", "Si", "Si", "Si", "Pd", "Pd", "Pd", "Pd", "Pd", "Pd", "Pd", "Pd", "Pd", "Pd", "Si", "Si", "Pd", "Pd", "Si", "Si", "Si", "Si", "Pd", "Pd", "Pd", "Pd", "Ti", "Ti", "Ti", "Ti", "Ti", "Ti", "Ti", "Ti", "Ti", "Ti", "N", "N", "N", "N", "N", "N", "N", "N", "N", "N", "Ti", "Ti", "Ti", "Ti", "Ti", "Ti", "Ti", "Ti", "Ti", "Ti", "N", "N", "N", "N", "N", "N", "N", "N", "N", "N", "Ti", "Ti", "Ti", "Ti", "Ti", "Ti", "Ti", "Ti", "Ti", "Ti", "N", "N", "N", "N", "N", "N", "N", "N", "N", "N", "Ti", "Ti", "Ti", "Ti", "Ti", "Ti", "Ti", "Ti", "Ti", "Ti", "N", "N", "N", "N", "N", "N", "N", "N", "N", "N"], "positions_angstrom": [[-0.403, 5.443, 5.5], [-7.74, 5.443, 5.5], [-2.739, 7.077, 5.825], [-10.076, 7.077, 5.825], [-1.003, 1.415, 6.166], [-5.497, 7.215, 6.166], [0.307, 3.374, 6.376], [-4.186, 9.175, 6.376], [-2.171, 3.888, 6.878], [-6.664, 9.688, 6.878], [-3.288, 1.673, 6.707], [-7.781, 7.474, 6.707], [-4.084, 5.615, 7.255], [-11.421, 5.615, 7.255], [-4.877, 3.381, 7.457], [-9.37, 9.181, 7.457], [0.723, 5.467, 8.05], [-6.614, 5.467, 8.05], [-1.99, 6.292, 8.306], [-9.328, 6.292, 8.306], [0.163, 2.124, 8.591], [-4.33, 7.925, 8.591], [-2.618, 2.236, 9.062], [-7.111, 8.036, 9.062], [-1.279, 4.225, 9.264], [-8.616, 4.225, 9.264], [-3.823, 4.664, 9.815], [-8.369, 10.566, 9.721], [-4.938, 2.46, 9.791], [-9.473, 8.276, 9.744], [-1.327, 0.652, 10.321], [-5.764, 6.404, 10.229], [0.793, 4.162, 10.567], [-6.565, 4.146, 10.534], [-1.061, 6.22, 10.925], [-8.447, 6.24, 10.881], [-3.681, 7.09, 11.185], [-11.089, 7.154, 11.277], [-1.505, 2.975, 11.69], [-5.959, 8.554, 11.651], [-4.239, 2.95, 12.237], [-8.665, 8.874, 11.984], [-2.947, 4.998, 12.299], [-10.284, 5.066, 12.194], [1.979, 5.448, 12.918], [-5.45, 5.448, 12.797], [0.815, 3.219, 12.868], [-3.764, 8.993, 12.816], [0.182, 7.041, 12.879], [-7.32, 7.026, 12.906], [-0.79, 4.97, 13.481], [-8.178, 4.848, 13.319], [-3.118, 6.929, 13.8], [-9.77, 7.081, 13.726], [0.895, 8.749, 15.99], [0.949, 5.874, 15.848], [3.823, 8.758, 15.88], [-2.005, 8.765, 15.952], [0.892, 11.629, 15.998], [-4.998, 11.665, 15.889], [-4.958, 8.77, 15.902], [-2.076, 11.643, 15.9], [-7.978, 11.624, 15.954], [-5.049, 14.554, 15.956], [2.379, 7.307, 15.906], [2.44, 4.399, 15.873], [-6.508, 13.104, 15.901], [-0.53, 7.315, 15.937], [2.343, 10.206, 15.887], [-3.498, 10.207, 15.937], [-3.462, 7.302, 15.92], [-0.579, 10.191, 15.922], [-6.458, 10.195, 15.9], [-3.555, 13.117, 15.858], [2.362, 10.206, 18.078], [2.396, 7.298, 18.049], [2.429, 4.399, 18.045], [-0.589, 10.207, 18.064], [-0.534, 7.294, 18.069], [-3.564, 13.103, 18.036], [-3.522, 10.207, 18.053], [-3.476, 7.301, 18.078], [-6.507, 13.099, 18.074], [-6.451, 10.204, 18.056], [0.909, 8.753, 18.024], [0.955, 5.849, 17.996], [3.84, 8.748, 17.997], [-2.028, 8.75, 18.014], [0.862, 11.652, 18.046], [-5.01, 11.654, 18.002], [-4.961, 8.752, 17.994], [-2.073, 11.656, 17.999], [-7.946, 11.65, 18.015], [-5.058, 14.549, 18.006], [0.906, 8.752, 20.186], [0.952, 5.852, 20.186], [3.842, 8.752, 20.186], [-2.028, 8.752, 20.186], [0.861, 11.652, 20.186], [-5.009, 11.652, 20.186], [-4.963, 8.752, 20.186], [-2.074, 11.652, 20.186], [-7.944, 11.652, 20.186], [-5.054, 14.553, 20.186], [2.397, 7.302, 20.186], [2.442, 4.402, 20.186], [-6.499, 13.102, 20.186], [-0.538, 7.302, 20.186], [2.351, 10.202, 20.186], [-3.519, 10.202, 20.186], [-3.473, 7.302, 20.186], [-0.584, 10.202, 20.186], [-6.454, 10.202, 20.186], [-3.564, 13.102, 20.186], [2.351, 10.202, 22.298], [2.397, 7.302, 22.298], [2.442, 4.402, 22.298], [-0.584, 10.202, 22.298], [-0.538, 7.302, 22.298], [-3.564, 13.102, 22.298], [-3.519, 10.202, 22.298], [-3.473, 7.302, 22.298], [-6.499, 13.102, 22.298], [-6.454, 10.202, 22.298], [0.906, 8.752, 22.298], [0.952, 5.852, 22.298], [3.842, 8.752, 22.298], [-2.028, 8.752, 22.298], [0.861, 11.652, 22.298], [-5.009, 11.652, 22.298], [-4.963, 8.752, 22.298], [-2.074, 11.652, 22.298], [-7.944, 11.652, 22.298], [-5.054, 14.553, 22.298]]}, "structure_relaxed_by_DFT": {"cell_angstrom": [[2.844, 5.801, 0.0], [-11.831, 5.801, 0.0], [0.0, 0.0, 27.798]], "elements": ["Pd", "Pd", "Pd", "Pd", "Pd", "Pd", "Si", "Si", "Pd", "Pd", "Si", "Si", "Si", "Si", "Pd", "Pd", "Pd", "Pd", "Pd", "Pd", "Pd", "Pd", "Pd", "Pd", "Si", "Si", "Pd", "Pd", "Si", "Si", "Si", "Si", "Pd", "Pd", "Pd", "Pd", "Pd", "Pd", "Pd", "Pd", "Pd", "Pd", "Si", "Si", "Pd", "Pd", "Si", "Si", "Si", "Si", "Pd", "Pd", "Pd", "Pd", "Ti", "Ti", "Ti", "Ti", "Ti", "Ti", "Ti", "Ti", "Ti", "Ti", "N", "N", "N", "N", "N", "N", "N", "N", "N", "N", "Ti", "Ti", "Ti", "Ti", "Ti", "Ti", "Ti", "Ti", "Ti", "Ti", "N", "N", "N", "N", "N", "N", "N", "N", "N", "N", "Ti", "Ti", "Ti", "Ti", "Ti", "Ti", "Ti", "Ti", "Ti", "Ti", "N", "N", "N", "N", "N", "N", "N", "N", "N", "N", "Ti", "Ti", "Ti", "Ti", "Ti", "Ti", "Ti", "Ti", "Ti", "Ti", "N", "N", "N", "N", "N", "N", "N", "N", "N", "N"], "positions_angstrom": [[-0.403, 5.443, 5.5], [-7.74, 5.443, 5.5], [-2.739, 7.077, 5.825], [-10.076, 7.077, 5.825], [-1.003, 1.415, 6.166], [-5.497, 7.215, 6.166], [0.307, 3.374, 6.376], [-4.186, 9.175, 6.376], [-2.171, 3.888, 6.878], [-6.664, 9.688, 6.878], [-3.288, 1.673, 6.707], [-7.781, 7.474, 6.707], [-4.084, 5.615, 7.255], [-11.421, 5.615, 7.255], [-4.877, 3.381, 7.457], [-9.37, 9.181, 7.457], [0.723, 5.467, 8.05], [-6.614, 5.467, 8.05], [-1.99, 6.292, 8.306], [-9.328, 6.292, 8.306], [0.163, 2.124, 8.591], [-4.33, 7.925, 8.591], [-2.618, 2.236, 9.062], [-7.111, 8.036, 9.062], [-1.279, 4.225, 9.264], [-8.616, 4.225, 9.264], [-3.789, 4.668, 9.83], [-8.347, 10.552, 9.718], [-4.921, 2.466, 9.778], [-9.456, 8.274, 9.734], [-1.279, 0.638, 10.262], [-5.718, 6.414, 10.197], [0.808, 4.163, 10.521], [-6.526, 4.164, 10.493], [-1.032, 6.214, 10.936], [-8.423, 6.241, 10.874], [-3.642, 7.111, 11.165], [-11.065, 7.157, 11.25], [-1.482, 2.974, 11.694], [-5.92, 8.584, 11.62], [-4.222, 2.976, 12.222], [-8.644, 8.879, 11.976], [-2.949, 5.031, 12.32], [-10.281, 5.084, 12.187], [1.956, 5.469, 12.841], [-5.419, 5.505, 12.777], [0.824, 3.251, 12.828], [-3.73, 9.088, 12.77], [0.175, 7.069, 12.919], [-7.287, 7.078, 12.915], [-0.794, 4.963, 13.479], [-8.162, 4.902, 13.295], [-3.176, 7.031, 13.773], [-9.802, 7.112, 13.7], [0.876, 8.739, 15.821], [0.929, 5.866, 15.719], [3.796, 8.762, 15.772], [-2.027, 8.761, 15.792], [0.86, 11.625, 15.878], [-5.009, 11.651, 15.755], [-4.981, 8.763, 15.781], [-2.099, 11.63, 15.734], [-8.005, 11.605, 15.792], [-5.078, 14.539, 15.814], [2.363, 7.301, 15.807], [2.414, 4.386, 15.782], [-6.527, 13.093, 15.826], [-0.563, 7.306, 15.851], [2.318, 10.201, 15.765], [-3.518, 10.188, 15.858], [-3.486, 7.29, 15.842], [-0.602, 10.186, 15.819], [-6.496, 10.181, 15.792], [-3.572, 13.101, 15.764], [2.349, 10.192, 17.926], [2.377, 7.286, 17.901], [2.41, 4.394, 17.908], [-0.613, 10.199, 17.927], [-0.548, 7.29, 17.927], [-3.58, 13.086, 17.899], [-3.538, 10.198, 17.921], [-3.498, 7.301, 17.94], [-6.524, 13.096, 17.922], [-6.47, 10.192, 17.9], [0.89, 8.748, 17.893], [0.933, 5.845, 17.894], [3.82, 8.737, 17.894], [-2.047, 8.743, 17.892], [0.842, 11.643, 17.924], [-5.033, 11.645, 17.892], [-4.985, 8.748, 17.886], [-2.091, 11.647, 17.882], [-7.964, 11.641, 17.887], [-5.075, 14.541, 17.889], [0.888, 8.744, 20.066], [0.934, 5.844, 20.066], [3.824, 8.744, 20.066], [-2.046, 8.744, 20.066], [0.843, 11.645, 20.066], [-5.027, 11.645, 20.066], [-4.981, 8.744, 20.066], [-2.092, 11.645, 20.066], [-7.962, 11.645, 20.066], [-5.072, 14.545, 20.066], [2.379, 7.294, 20.066], [2.424, 4.394, 20.066], [-6.517, 13.095, 20.066], [-0.556, 7.294, 20.066], [2.333, 10.194, 20.066], [-3.537, 10.194, 20.066], [-3.491, 7.294, 20.066], [-0.602, 10.194, 20.066], [-6.472, 10.194, 20.066], [-3.582, 13.095, 20.066], [2.333, 10.194, 22.178], [2.379, 7.294, 22.178], [2.424, 4.394, 22.178], [-0.602, 10.194, 22.178], [-0.556, 7.294, 22.178], [-3.582, 13.095, 22.178], [-3.537, 10.194, 22.178], [-3.491, 7.294, 22.178], [-6.517, 13.095, 22.178], [-6.472, 10.194, 22.178], [0.888, 8.744, 22.178], [0.934, 5.844, 22.178], [3.824, 8.744, 22.178], [-2.046, 8.744, 22.178], [0.843, 11.645, 22.178], [-5.027, 11.645, 22.178], [-4.981, 8.744, 22.178], [-2.092, 11.645, 22.178], [-7.962, 11.645, 22.178], [-5.072, 14.545, 22.178]]}, "run_times": ["search of a film's placings with PET-MAD (134 atoms): 77 s on 16 vCPUs (Intel Xeon).", "r²SCAN+rVV10 relaxation of a slab, 5 runs (54 to 134 atoms): 50 to 371 s each on 16 vCPUs (AMD EPYC, Intel Xeon)."]}